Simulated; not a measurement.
{"formula": "Li2CdSiO4", "space_group": "Pnma", "property": "spin–orbit splittings at the band edges", "method": {"name": "r²SCAN with spin–orbit coupling", "program": "dft", "known_error": "In our tests on 11 semiconductors with no atom heavier than tellurium, r²SCAN's split-off energies were typically 5% under the measured ones (in Carrier and Wei, arXiv:cond-mat/0403409), while its gaps are usually too narrow, and its spin splittings have had only one test against measurement (Sakano et al., arXiv:1205.3005)."}, "notes": ["The bands, and so the gap, were made self-consistent with spin–orbit coupling, with no atom moved.", "The crystal has an inversion, which with time reversal keeps every level twofold, so no band's spins are split.", "Coordinates of k are in the reciprocal axes of the conventional cell.", "The remaining notes are on the crystal's structure and ground state.", "The gap in r²SCAN is typically 20 to 30% too narrow, by our tests."], "structure": {"cell": {"a": 10.64, "b": 6.498, "c": 5.102}, "sites": [["Li", "8d", 0.0881, 0.0001, 0.1718], ["Cd", "4c", 0.1607, 0.25, 0.6719], ["Si", "4c", 0.3423, 0.25, 0.1659], ["O", "4c", 0.1913, 0.25, 0.2403], ["O", "4c", 0.3553, 0.25, 0.8462], ["O", "8d", 0.0895, 0.5472, 0.7909]], "relaxed_in": "r²SCAN", "starting_structure": "a calculated one from the Materials Project"}, "values": {"r²SCAN_gap_without_the_coupling_eV": 3.51, "r²SCAN_gap_with_the_coupling_eV": 3.51, "valence_top_at": "near k = (0, 0.42, 0.42)", "conduction_bottom_at": "Γ", "valence_spin_splitting_meV": 0, "valence_spin_splitting_coefficient_α_eV_Å": 0, "conduction_spin_splitting_meV": 0, "conduction_spin_splitting_coefficient_α_eV_Å": 0}, "ground_state": {"method": "r²SCAN", "program": "dft", "energy_above_hull_meV_per_atom": 0, "magnetic_order": "none"}, "notes_on_the_results": {"notes": ["Without the coupling, neither edge is a threefold level that lies clear of the other bands, so no split-off energy is given."]}, "run_times": {"this_property": ["r²SCAN+SOC single point with band energies (32 atoms, 36 k-points, with a search for the band edges over many further k-points): 24 s on 16 vCPUs (AMD EPYC)."]}}